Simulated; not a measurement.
{"formula": "Tl2Pm2US6", "space_group": "C2/m", "property": "effective masses", "method": {"name": "r²SCAN+rVV10 without spin–orbit coupling or phonons, as the bare bands' conductivity masses, averaged over each edge's carriers at 300 K", "program": "Our DFT code and BoltzTraP2 26.3.1 (and our DFT code for the ground state's spin–orbit coupling)"}, "notes": ["A carrier's mass is the harmonic mean over directions.", "The distance to the next band is the least at one k-point, among the states within 0.1 eV of the edge.", "The masses are averaged over magnetic domains.", "Real 4f levels, which are left out, can lie within the gap, and then take the place of a band edge.", "The moments are held in their order, which a real crystal may have lost at 300 K. Another order, even of nearly the same energy, can halve or double a heavy mass.", "In reality an actinide's 5f bands are much changed by spin–orbit coupling and by correlation, which are left out, so the figures for any edge that is made of them are only a rough guide.", "The remaining notes are on the crystal's structure and ground state.", "Pm is calculated as trivalent, with its 4f electrons held in the core, so their moment and levels are left out. Its PAW file is pslibrary's, regenerated with an added f projector that was set by agreement with VASP.", "A partly filled 5f shell has several states in r²SCAN, and a calculation can end in one that is up to 0.1 eV per atom above the lowest, with another gap and another ranking of the magnetic orders.", "The ground state's moments on uranium are the spins alone, without the orbital moments that spin–orbit coupling brings. The real moments on uranium, and their order, may be quite different, or they may vanish.", "r²SCAN puts the filled 5f levels of uranium too high and the empty ones too low, so the real gap may be much wider than r²SCAN's.", "With spin–orbit coupling a gap in r²SCAN+rVV10 is usually too narrow, so it needn't be nearer the real one than the gap without.", "r²SCAN+rVV10 can choose the wrong magnetic order, or give one to a crystal that really has none."], "caution": "Some of these results are doubtful; see the notes after them.", "values": {"electron_mass_mₑ": 5.8, "electron_masses_by_direction_mₑ": {"at 11° from a": 4.4, "along b": 5.3, "at 11° from the normal to the ab plane": 10}, "electron_density_of_states_mass_mₑ": 3.9, "effective_density_of_conduction_states_at_300_K_per_cm3": 2e+20, "distance_to_the_next_conduction_band_of_its_spin_eV": 0.23, "hole_mass_mₑ": 23, "hole_masses_by_direction_mₑ": {"along b": 14, "at 12° from [101]": 30, "at 6° from [10−1]": 41}, "hole_density_of_states_mass_mₑ": 12, "effective_density_of_valence_states_at_300_K_per_cm3": 1.1e+21, "distance_to_the_next_valence_band_of_its_spin_eV": 0.0}, "structure": {"cell": {"a": 7.074, "b": 12.269, "c": 7.778, "beta": 108.03}, "sites": [["Tl", "4g", 0, 0.1691, 0], ["Pm", "4h", 0, 0.3334, 0.5], ["U", "2c", 0, 0, 0.5], ["S", "4i", 0.251, 0, 0.2986], ["S", "8j", 0.228, 0.1625, 0.7001]], "relaxed_in": "r²SCAN+rVV10", "starting_structure": "a calculated one from the Alexandria database"}, "ground_state": {"method": "r²SCAN+rVV10", "program": "Our DFT code, and our DFT code for spin–orbit coupling", "energy_above_hull_meV_per_atom": 57, "magnetic_order_without_4f_moments": "antiferromagnetic", "kind_of_order_is_decided_in_this_method": false}, "notes_on_the_results": {"notes": ["HSE06 puts a band edge in another valley, so the masses may differ from these.", "The gap of these bands, 0.84 eV, is well under HSE06's, 2.48, so their edges may be other states than the real ones, or have other shapes.", "The magnetic cell is twice as large as the crystal's primitive cell. That folds the bands, so the next band can be the same one, brought from another wavevector.", "The remaining notes are on the crystal's structure and ground state.", "The magnetic order is undecided, since the lowest states are too close to rank with confidence.", "The gap depends on the order: in r²SCAN+rVV10 and on the same k-points, another state, with a net moment of 2.0 μB per formula unit, has a gap that is 0.13 eV narrower.", "In its magnetic order, a distortion strains the crystal by up to 0.3%, which is averaged out in the structure that is given.", "The earlier builds can't add it with PAW files that hold 4f electrons in the core. The runs started from the ground state's moments, but not from its filling of the f orbitals, and may have ended in another. The two runs' gaps are 0.80 eV with the coupling and 0.91 eV without it, and the gap that is given adds that change to the ground state's own. The run with the coupling was started afresh, and also from the state without it. The starts ended within 0.1 meV per atom of each other, and the first is given. The spins' common axis was held where it started, and another may be lower in energy."], "on_the_method": {"known_error": "We have no test on magnets or on bands as narrow as its electrons' and holes', whose masses depend strongly on the functional, and whose real carriers often hop as small polarons."}}, "run_times": {"this_property": ["Our DFT code, r²SCAN+rVV10 single point with band energies, 4 runs (22 atoms, 72 k-points, spin-polarised): from 40 s (bands at 46 k-points) to 4.5 min (bands at 320 k-points) on 16 vCPUs, summing to 8.7 min.", "BoltzTraP2, band interpolation and Boltzmann transport (22 atoms, 10 bands, 261 irreducible k-points): 4 s on 4 vCPUs (AMD EPYC).", "Together these used 2.3 vCPU-hours."]}}